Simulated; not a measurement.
{"formula": "TlYTe2", "space_group": "R-3m", "property": "lattice thermal conductivity", "of": {"temperature_K": 600}, "method": {"name": "the phonons' Boltzmann equation with three-phonon, four-phonon and isotope scattering, and wave-like tunnelling between branches, on forces from r²SCAN+rVV10", "program": "The DFT code, phono3py 4.13 and FourPhonon 1.3, with our own scripts for the force constants", "known_error": "In our tests near 300 K, some in PBEsol, crystals that were too anharmonic for this method or had imaginary modes came out at 0.3 to 4 times the measured value."}, "notes": ["The crystal is taken as perfectly ordered, and any mixing of its elements on one kind of site, as in a solid solution, would usually lower the conductivity, and greatly if their masses differ widely.", "Wavevectors q are in the reciprocal axes of the conventional cell.", "The vibrations are calculated without spin–orbit coupling, which can shift them with such heavy atoms.", "The remaining notes are on the crystal's structure and ground state.", "Without spin–orbit coupling, a narrow gap in r²SCAN+rVV10 of a compound of Sb, Te, Hg or Tl can be too wide as well as too narrow.", "With spin–orbit coupling a gap in r²SCAN+rVV10 is usually too narrow, so it needn't be nearer the real one than the gap without."], "caution": "Some of these results are doubtful; see the notes after them.", "values": {"conductivity_W_per_m_K": null}, "structure": {"cell": {"a": 4.414, "c": 24.259}, "sites": [["Tl", "3a", 0, 0, 0], ["Y", "3b", 0, 0, 0.5], ["Te", "6c", 0, 0, 0.2386]], "relaxed_in": "r²SCAN+rVV10", "starting_structure": "a calculated one from the Materials Project"}, "ground_state": {"method": "r²SCAN+rVV10", "program": "dft", "energy_above_hull_meV_per_atom": 0, "magnetic_order": "none"}, "notes_on_the_results": {"notes": ["The conductivity isn't settled, since in displacements as large as thermal motion's at 600 K the cubic forces are 31.5% of the harmonic ones, and we trust force constants of the lattice at rest only up to 30%. Its phonons' widths are on average 7.1% of their frequencies. The fitted force constants give no imaginary phonon.", "The solution itself came to 0.65 W/(m K), as a mean over directions. That and the figures below may be far off, and count as no values. In our tests, crystals that were too anharmonic mostly came out at 0.4 to 0.9 times their measured conductivities, but CuI at 4 times. The force constants were fitted to the forces in 108 randomly displaced supercells, with Born charges found by perturbation theory with r²SCAN.", "By direction, the solution came to 0.68 W/(m K) in the plane of a and b, and 0.60 along c.", "The heat capacity is 1.21 MJ/(m³ K). In displacements as large as classical thermal motion's, the cubic forces are 31% of the harmonic ones. The strongest bonds set that figure, which says little of a loosely held atom. Over all the modes, most of which carry little heat, the phonons' widths are on average 7.1% of their frequencies, and would be 4.6% without four-phonon scattering. Four-phonon collisions make 26% of the scattering of those that carry the heat.", "Half of the heat is carried by phonons below 27 cm⁻¹, and nine tenths below 144, in a spectrum that reaches 195. Half is carried by free paths of over 7.0 nm, in modes that hold 1.4% of the heat capacity. Half is carried by phonons that are faster than 1.6 km/s, and half by those that live longer than 4.1 ps. These medians follow whichever modes still carry the heat, so more scattering can raise them.", "By frequency, in steps of 20 cm⁻¹ from zero, the shares of the heat are 38, 30, 5, 10, 3, 0, 1 and 7%, with 4% above 160. By branch, counted from the lowest at each wavevector, the first 6 carry 31, 24, 17, 3, 6 and 5%, and the other 6 together 15%.", "These are the 8 modes with the largest shares of the heat on this mesh of 3,969 wavevectors, each with its number of equivalent wavevectors, its frequency, speed and lifetime, and their joint share: branch 2 at q = (1/21, 0, 1/3), ×6, 10 cm⁻¹, 1.9 km/s, 90 ps, 4.4%; branch 1 at q = (0, 1/21, 1/3), ×6, 10 cm⁻¹, 1.6 km/s, 110 ps, 4.0%; branch 3 at q = (1/21, 0, 0), ×6, 13 cm⁻¹, 3.3 km/s, 25 ps, 3.9%; branch 3 at q = (0, 0, 1/3), ×2, 14 cm⁻¹, 3.0 km/s, 66 ps, 3.4%; branch 2 at q = (1/21, 0, 0), ×6, 8 cm⁻¹, 2.1 km/s, 38 ps, 2.4%; branch 2 at q = (1/21, 1/21, 1/3), ×12, 15 cm⁻¹, 2.1 km/s, 19 ps, 1.8%; branch 1 at q = (1/21, 0, 1/3), ×6, 9 cm⁻¹, 1.5 km/s, 53 ps, 1.6%; branch 3 at q = (0, 1/21, 1/3), ×6, 18 cm⁻¹, 2.9 km/s, 12 ps, 1.4%. The modes nearest Γ also stand for the longer waves that the mesh misses, so their shares, and those of the lowest frequencies, depend on the mesh. The four-phonon rates are sampled at random, so the lifetime and share of a mode that is scattered mostly that way can be far off.", "It would be 37% higher without four-phonon scattering, the same with one isotope of each element, and 1% lower by relaxation times, which treat every collision as resisting the flow. Tunnelling between modes gives 15% of it, or 0.10 W/(m K), which is left out of the shares of the heat above. Our own correction for the longest sound waves, which phono3py's mesh samples poorly, gives 9% of the conductivity. In grains of 100 nm, whose walls scatter every phonon, it is 0.54 W/(m K), or 83% as much. That includes 0.10 W/(m K) of tunnelling, which was calculated again with the walls' scattering added to the modes' widths. Of the heat in those grains, tunnelling aside, half is carried below 32 cm⁻¹ and nine tenths below 148, and the lowest three branches carry 64%. With tunnelling, the conductivity within such a grain is 0.59 W/(m K) along a, 0.59 along b and 0.43 along c. Tunnelling isn't calculated again for the mean values without four-phonon scattering and with one isotope of each element, but is held at 0.10 W/(m K).", "By the fitted force constants, the lowest optical mode at Γ is 46 cm⁻¹, moving the atoms mostly perpendicular to c, with 63% of its kinetic energy on Tl, 25% on Te and 12% on Y; and the lowest mode of the waves that double the cell, at q = (0, 1/2, 1), is 32 cm⁻¹, moving the atoms mostly perpendicular to c, with 84% of its kinetic energy on Tl and 13% on Te. Under 40 cm⁻¹ the fit can be off by tens of cm⁻¹, and can hide a weak instability. A mode can be low because its atoms are heavy, so these shares needn't show which atom is held most loosely.", "At 600 K its phonons are strongly damped. Heat then also shifts their frequencies, which is left out, and can change the value by a third or more.", "A separate calculation of its harmonic spectrum, by frozen waves, found no imaginary mode at its own wavevectors."]}, "run_times": {"this_property": ["Drawing of randomly displaced supercells: 1 s on 4 vCPUs (AMD EPYC).", "r²SCAN+rVV10 single point, 58 runs: from 6 s (28 atoms, 2×2×2 k-mesh) to 27 s (32 atoms, 18 k-points) on 16 vCPUs (AMD EPYC), summing to 12 min.", "r²SCAN+rVV10 single point, 54 runs: from 11 s (16 atoms, 12 k-points) to 43 s (20 atoms, 12 k-points) on 4 vCPUs (AMD EPYC), summing to 19 min.", "r²SCAN DFPT permittivity and Born charges with their ground state (4 atoms, 108 k-points, further k-points of its own for the field's response): 50 s on 4 vCPUs (AMD EPYC).", "phono3py and FourPhonon, phonon Boltzmann transport with three-phonon scattering and randomly sampled four-phonon processes, after a fit of force constants to given forces (4 atoms, 3,969 three-phonon q-points): 3.2 min on 16 vCPUs (AMD EPYC).", "Together these used 5.4 vCPU-hours."]}}